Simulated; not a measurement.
{"formula": "CsErZnTe3", "space_group": "Cmcm", "property": "relaxed structure and ground state", "method": {"name": "LDA", "program": "our DFT code", "in_general": "The crystal is relaxed with density functional theory in our DFT code, a plane-wave PAW code, using LDA, the local density approximation, with spin. DFT starts from a learned potential's guess (PET-MAD or PET-OMat) where that lies near the starting structure, and from the starting structure too where the guess goes far. A few collinear magnetic orders are tried wherever a moment survives, and the relaxation keeps the starting symmetry unless such an order lowers it. All this is at 0 K, for perfectly ordered crystals, without zero-point energy, spin–orbit coupling, a Hubbard U or long-range dispersion forces.", "caveats": ["Holding 4f in the core can leave false steps in formation energy against La and Lu, which keep it in the valence. We haven't measured them in LDA. A frozen 4f shell overstates the lanthanides' contraction. In our r²SCAN tests against measured cells, insulators' volumes were typically 2% too large with Pr or Nd and 1 to 2% too small with Dy to Tm, against 0.5% too large with Y, La or Lu.", "Spin–orbit coupling, which is left out, may narrow this gap. In our tests on 257 tellurides, pooled over methods from PBE and r²SCAN to hybrids and G₀W₀, it took 0.2 eV off the gap in the median, and up to 0.6.", "Its PAW files were made for PBE, and in tests two programs' LDA formation energies typically differed by 0.01 eV per atom, and by 0.02 in oxides.", "Our PAW files hold the 4f electrons of Er in the core, as those of a trivalent ion, so its 4f moments and levels are left out unless a method treats that shell by name."]}, "notes": ["Er is calculated as trivalent, with its 4f electrons held in the core, so their moment and levels are left out. Its PAW file is pslibrary's, regenerated by Quantum ESPRESSO 7.5's atomic code with an added f projector that was set by agreement with VASP.", "Holding 4f in the core can leave false steps in formation energy against La and Lu, which keep it in the valence. We haven't measured them in LDA. A frozen 4f shell overstates the lanthanides' contraction. In our r²SCAN tests against measured cells, insulators' volumes were typically 2% too large with Pr or Nd and 1 to 2% too small with Dy to Tm, against 0.5% too large with Y, La or Lu."], "structure": {"cell": {"a": 4.266, "b": 16.352, "c": 11.284}, "sites": [["Cs", "4c", 0, 0.2537, 0.25], ["Er", "4a", 0, 0, 0], ["Zn", "4c", 0, 0.5384, 0.25], ["Te", "4c", 0, 0.939, 0.25], ["Te", "8f", 0, 0.3765, 0.5554]], "relaxed_in": "LDA", "starting_structure": "a measured one from the Crystallography Open Database", "before_relaxation": {"space_group": "Cmcm", "cell": {"a": 4.36, "b": 16.706, "c": 11.534}, "sites": [["Cs", "4c", 0, 0.2552, 0.25], ["Er", "4a", 0, 0, 0], ["Zn", "4c", 0, 0.5398, 0.25], ["Te", "4c", 0, 0.9412, 0.25], ["Te", "8f", 0, 0.3779, 0.5552]]}}, "values": {"volume_Å3_per_atom": 32.8, "density_g_per_cm3": 6.31, "formation_energy_eV_per_atom": -1.082, "band_gap_eV": 1.12, "least_direct_gap_eV": 1.15, "magnetic_order_without_4f_moments": "none"}, "measured": ["Measured at 153 K: a = 4.360 Å, b = 16.706 Å and c = 11.534 Å (Yao et al., Inorganic Chemistry, 2004; COD 4312036). The relaxed volume is 6.3% smaller. In the measured cell, the relaxed fractional coordinates put every atom within 0.04 Å of its measured place."], "notes_on_the_results": {"notes": ["Relaxed CsErZnTe₃: space group Cmcm, 12 atoms in the primitive cell, 32.80 Å³ per atom, 6.31 g/cm³", "Neighbours: Cs has 8 Te (2 at 3.71, 4 at 3.73 and 2 at 3.99 Å). Er has 6 Te (2 at 2.99 and 4 at 3.00 Å) [ErTe₆ octahedron]. Zn has 4 Te (2 at 2.60 and 2 at 2.68 Å) [ZnTe₄ tetrahedron, angles 105 to 115°]. Te1 has 2 Zn at 2.68 Å (105° apart), 2 Er at 2.99 Å and 2 Cs at 3.71 Å. Te2 has 1 Zn at 2.60 Å, 2 Er at 3.00 Å and 3 Cs (2 at 3.73 and 1 at 3.99 Å). The shortest Er–Zn distance is 3.59 Å.", "Formation energy: −1.082 eV per atom, from bcc Cs (space group Im-3m), hcp Er (space group P6_3/mmc), hcp Zn (space group P6_3/mmc) and trigonal Te (space group P3_121).", "Magnetism: no moments survive from a start with parallel spins. Er's 4f moment is left out, since its 4f electrons are held in the core.", "Band gap (LDA): 1.12 eV, indirect, from Γ to the zone-boundary point k = (0, 1, 0). The least direct gap is 1.15 eV, at Γ. Spin–orbit coupling, which is left out, may narrow this gap. In our tests on 257 tellurides, pooled over methods from PBE and r²SCAN to hybrids and G₀W₀, it took 0.2 eV off the gap in the median, and up to 0.6. Here k is in the reciprocal axes of the conventional cell."]}, "run_times": {"this_calculation": ["Our DFT code, LDA single point, 2 runs (12 atoms): 16 s (120 k-points) and 22 s (24 k-points, spin-polarised) on 4 vCPUs (AMD EPYC).", "Our DFT code, LDA relaxation (12 atoms, 24 k-points, 7 steps): 58 s on 4 vCPUs (AMD EPYC).", "Our DFT code, LDA single point with band energies, 2 runs (12 atoms, 24 k-points): 9 s (bands at 8 k-points) and 21 s (bands at 49 k-points) on 4 vCPUs (AMD EPYC).", "Together these used 8.4 vCPU-minutes."]}}